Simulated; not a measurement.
{"material": "amorphous Ni₅₆Ir₂₈P₁₆", "nominal_atomic_percent": {"Ir": 28.0, "Ni": 56.0, "P": 16.0}, "how_its_cells_were_made": "The learned potential PET-MAD-S 1.6 cooled 6 melts of about 100 atoms (starting temperature 1800 to 2000 K) at 20 to 22 K/ps, with its pressure corrected to DFT's, to 45% of their starting temperature, and then to 300 K in a few ps. VASP, in r²SCAN at one k-point, without spin, then relaxed each glass's atoms and volume at 0 K. So fast a quench leaves more disorder than a real glass has, and the composition may really crystallise or unmix.", "cell": "Number 4 of 6. One cell's values scatter about the glass's.", "atoms_in_the_cell": {"Ir": 28, "Ni": 56, "P": 16}, "structure": {"method": "A learned potential's quench, relaxed in r²SCAN by VASP.", "cubic_cell_side_angstrom": 10.645, "positions_angstrom": {"Ir": [[6.88, 9.47, 6.62], [4.94, 9.18, 8.55], [6.68, 8.25, 4.3], [3.69, 6.21, 1.01], [7.36, 5.12, 7.35], [9.18, 1.32, 9.36], [6.56, 3.24, 9.06], [5.15, 3.76, 6.78], [7.29, 6.04, 2.94], [1.48, 0.69, 6.67], [6.73, 0.71, 8.51], [4.61, 8.4, 5.92], [0.48, 8.45, 1.52], [3.41, 2.09, 5.63], [5.76, 6.05, 5.34], [8.06, 10.64, 4.33], [2.91, 8.19, 2.82], [8.42, 6.51, 5.22], [0.96, 5.23, 4.31], [2.92, 10.0, 4.69], [6.2, 1.26, 2.68], [5.59, 1.49, 0.13], [0.86, 7.41, 8.7], [8.72, 7.52, 7.73], [9.78, 4.47, 6.34], [4.52, 10.03, 1.79], [6.05, 4.82, 0.6], [5.64, 7.35, 10.32]], "Ni": [[2.43, 7.26, 5.15], [9.34, 8.85, 5.65], [3.39, 7.09, 9.26], [4.1, 3.57, 10.07], [6.93, 9.51, 2.24], [7.94, 0.61, 0.92], [9.2, 4.47, 3.75], [1.42, 5.12, 1.66], [0.59, 0.02, 0.16], [10.4, 2.39, 7.49], [1.21, 1.19, 4.12], [8.72, 2.12, 2.79], [7.9, 2.63, 7.0], [9.47, 8.29, 10.05], [2.04, 10.45, 2.22], [9.91, 6.27, 2.19], [4.43, 1.8, 8.38], [7.92, 3.0, 0.48], [9.53, 2.18, 5.1], [0.1, 6.85, 6.23], [1.22, 3.14, 5.7], [2.71, 8.84, 0.34], [7.33, 4.13, 5.05], [5.27, 5.38, 8.88], [6.19, 7.24, 7.7], [4.92, 5.18, 3.08], [10.31, 5.69, 10.42], [1.13, 1.97, 1.8], [4.55, 3.1, 1.78], [6.85, 3.65, 2.67], [1.57, 5.14, 7.13], [5.88, 1.39, 6.23], [0.59, 2.91, 10.12], [2.71, 1.43, 10.31], [3.7, 1.27, 3.28], [3.97, 0.04, 6.84], [8.9, 0.41, 6.85], [5.4, 7.67, 2.17], [2.05, 4.91, 9.85], [2.43, 9.97, 8.8], [10.51, 9.8, 8.39], [3.86, 6.24, 6.98], [5.18, 3.04, 4.29], [5.36, 10.38, 4.46], [2.13, 2.8, 8.02], [3.43, 4.75, 5.11], [0.7, 9.11, 3.99], [10.03, 3.84, 1.5], [9.01, 3.94, 9.01], [7.75, 7.49, 1.02], [7.75, 6.09, 9.68], [1.16, 8.9, 6.46], [2.56, 3.42, 3.23], [6.96, 9.46, 10.31], [10.07, 0.1, 2.45], [8.93, 8.38, 3.16]], "P": [[0.26, 3.12, 3.54], [10.05, 5.69, 8.25], [1.56, 6.89, 0.21], [10.35, 0.07, 5.21], [4.16, 10.45, 10.25], [3.41, 4.48, 8.15], [2.85, 8.14, 7.47], [0.96, 1.06, 8.91], [7.23, 2.08, 4.67], [2.49, 3.38, 0.85], [10.42, 7.18, 4.13], [8.35, 5.19, 0.98], [9.82, 1.74, 0.86], [2.9, 5.93, 3.26], [8.34, 9.67, 8.58], [8.94, 9.32, 1.19]]}}, "density": {"method": "The volume that VASP's r²SCAN gave after the learned potential's quench.", "known_error": "Against 31 measured amorphous metals it was 3% high on average, and its root-mean-square error in a change was 9%.", "g_per_cm3": 12.6}, "resistivity": {"method": "Calculated by the Kubo–Greenwood formula, in r²SCAN without spin, by our plane-wave PAW DFT code, at 500 eV on a shifted 3×3×3 mesh. The formula's delta function is broadened to a half-width of 0.1 eV at 1/e of its height. The conductivity is averaged over the axes. The structure is VASP's relaxed one, with no thermal motion, so the temperature enters only by the Fermi function. Spin–orbit coupling, localisation beyond the cell, and a real sample's impurities, voids and surfaces are left out.", "known_error": "It narrowly missed our bar on 93 measured amorphous metals with under 40% of Mn, Fe and Co. It was about 10% low on average, and the root-mean-square error of the logarithm was 26% (32% among films), against 53% for one constant. By a split made afterwards, the 71 that are based on transition metals give 21% against 28%, with 83% of clearly different pairs in the right order, where our bar is 85%. All ten that measure over 300 µΩ cm came out at 0.4 to 0.7 of that. Only one of the 93 held nitrogen, and none was a boride or phosphide of an early transition metal.", "at_300_k_microohm_cm": 124.0, "at_other_broadenings_microohm_cm": {"0.05 eV": 127.0, "0.2 eV": 121.0, "0.4 eV": 119.0}, "notes_on_the_results": {"cautions": ["Among the checked alloys that were calculated at 100 to 200 µΩ cm, one constant did as well as this method (22%), so a small difference from another such alloy may not be real."]}}, "density_of_states": {"method": "Our sums over the same levels, in r²SCAN without spin, by our plane-wave PAW DFT code, each broadened by exp(−x²/s²) with s = 0.15 eV, and counting both spins.", "known_error": "It wasn't checked against measurements. A measured Sommerfeld coefficient is larger than the bare one, by the electrons' coupling to vibrations and spins.", "at_the_fermi_level_per_ev_and_atom": 0.99}, "run_times": ["r²SCAN ground state and Kubo–Greenwood sums in our DFT code (100 atoms): 234 s on 16 vCPUs (AMD EPYC)."]}